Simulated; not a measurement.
{"formula": "Mg2Pt9Au", "space_group": "P4/mmm", "property": "plasma frequency and Fermi velocity", "method": {"name": "r²SCAN", "program": "The DFT code and BoltzTraP2 26.3.1", "known_error": "In our tests on 28 metals, its plasma frequencies missed the measured ones by 13% in the median and were mostly too high, most of all in the magnets Fe and FeSn, at 1.7 and 2.6 times the measured."}, "notes": ["BoltzTraP2 interpolated the bands from 4760 irreducible k-points. The sums over the Fermi surface are at 300 K, without spin–orbit coupling. The plasma frequency is Drude's, unscreened. All electrons are taken to have one mean free path λ, which isn't calculated. Correlations that make electrons heavier are left out."], "values": {"plasma_frequency_eV": 4.91, "rms_fermi_velocity_1e5_m_per_s": 4.07, "resistivity_times_mean_free_path_1e-16_ohm_m2": 9.26, "lowest_plasma_frequency_eV": 4.14, "highest_plasma_frequency_eV": 5.25, "resistivity_times_mean_free_path_along_best_axis_1e-16_ohm_m2": 8.2, "resistivity_times_mean_free_path_along_worst_axis_1e-16_ohm_m2": 12.5}, "structure": {"cell": {"a": 3.934, "c": 11.92}, "sites": [["Mg", "2g", 0, 0, 0.3348], ["Pt", "1c", 0.5, 0.5, 0], ["Pt", "2e", 0, 0.5, 0.5], ["Pt", "2h", 0.5, 0.5, 0.3366], ["Pt", "4i", 0, 0.5, 0.1721], ["Au", "1a", 0, 0, 0]], "relaxed_in": "r²SCAN", "starting_structure": "a calculated one from the Alexandria database"}, "ground_state": {"method": "r²SCAN", "program": "dft", "energy_above_hull_meV_per_atom": 25, "magnetic_order": "none"}, "notes_on_the_results": {"notes": ["The plasma frequency is 5.25 eV in the ab plane and 4.14 along c, with a root mean square of 4.91. On their own k-mesh, these sums have 0.85 states per eV and atom at the Fermi level.", "The resistivity times λ is 8.20 × 10⁻¹⁶ Ω m² in the ab plane and 12.5 along c, with a harmonic mean of 9.26."]}, "run_times": {"this_property": ["r²SCAN single point with band energies (12 atoms, 256 k-points, bands at 56 k-points): 54 s on 4 vCPUs (Intel Xeon).", "r²SCAN single point with band energies, 17 runs (12 atoms, 256 k-points): from 9 s (bands at 126 k-points) to 37 s (bands at 600 k-points) on 16 vCPUs, summing to 5.6 min.", "BoltzTraP2, band interpolation and Boltzmann transport, 5 runs (12 atoms): from 5 s (12 bands, 56 irreducible k-points) to 26 s (12 bands, 1,800 irreducible k-points) on 4 vCPUs (Intel Xeon), summing to 56 s.", "BoltzTraP2, band interpolation and Boltzmann transport (12 atoms, 12 bands, 4,760 irreducible k-points): 2.0 min on 32 vCPUs (AMD EPYC).", "Together these used 2.7 vCPU-hours."]}}